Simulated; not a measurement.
{"material": "MoSTe on PtSe₂", "family": "stacked monolayers of transition-metal dichalcogenides", "design": {"first": "PtSe2", "second": "MoSTe"}, "what": "The band offsets of one monolayer on another. The barrier for an electron is the second sheet's conduction edge less the first's, and for a hole the first's valence edge less the second's. Where a sheet's two faces are of different elements, the one named last faces the other sheet. A polar sheet's free structure may be given either way up. No sheet's stability was tested. Structures are Cartesian, in Å.", "method": "Each free sheet is relaxed in r²SCAN+rVV10 within its structure type, after a rough relaxation in PBEsol. Its band edges against the vacuum are HSE06's, with r²SCAN's shift by spin–orbit coupling. A slightly strained common cell, relaxed in r²SCAN+rVV10, adds the dipole that joining makes. It stands for a twisted or incommensurate stack, on which the spacing and binding depend. The sheets' mixing of states and screening of each other are left out, as are excitons, and an alloy is one ordered cell. All is in VASP, without spin polarisation.", "check_against_measurements": {"summary": "Five measured barriers for electrons, all between dichalcogenides of Mo, W or Pt, were missed by 0.07 eV on average, and the difference between two that share a sheet by 0.13 eV, against 0.29 for predicting no change. Three are differences of excitons' energies that neglect their binding, so are probably too small (Baranowski 2017, Catanzaro 2023, Zhao 2024), one is converted from a valence offset (Li 2021, with Goryca 2019's gaps), and the only one from tunnelling spectra was missed by 0.26 eV (Zhang 2025). No polar sheet, no sheet of Zr, Hf or Pd, and no gap or binding energy was checked.", "properties": {"barrier for electrons": {"bar": "missed, with only five measured junctions and four independent changes, where it asks for six of each (their error in a change was 0.13 eV, against 0.29 for predicting none)", "least_change_taken_as_resolved": "0.3 eV"}}, "failed": {"barrier for holes": "an error in a change of 1.12 eV, against a bar of 0.35 and 1.07 for predicting no change, mostly through three doubtful measurements among nine"}}, "first": {"name": "PtSe2", "formula": "PtSe2", "structure_type": "octahedra, like CdI₂", "edges_against_the_facing_vacuum_eV": {"r2SCAN": {"valence": -5.928, "conduction": -4.34}, "HSE06": {"valence": -6.099, "conduction": -4.167}, "HSE06_with_spin_orbit_shift": {"valence": -5.895, "conduction": -4.154}}, "edges_in_this_cell's_zone": ["Γ", "0.49 Å⁻¹ from Γ"], "gap_eV": 1.741, "least_direct_gap_eV": 2.075, "vacuum_rise_from_far_to_facing_side_eV": 0.0, "before_relaxing": {"symbols": ["Se", "Pt", "Se"], "cell": [[3.6608, 0.0, 0.0], [-1.8304, 3.170346, 0.0], [0.0, 0.0, 16.888908]], "positions": [[-0.0, 2.113564, 7.0], [0.0, 0.0, 8.444454], [1.8304, 1.056782, 9.888908]]}, "relaxed": {"symbols": ["Se", "Pt", "Se"], "cell": [[3.688999, 0.0, 0.0], [-1.844499, 3.194767, 0.0], [0.0, 0.0, 16.65252]], "positions": [[-0.0, 2.129845, 7.0], [-0.0, 0.0, 8.32626], [1.844499, 1.064922, 9.65252]]}}, "second": {"name": "MoSTe", "formula": "MoTeS", "structure_type": "trigonal prisms, like MoS₂", "edges_against_the_facing_vacuum_eV": {"r2SCAN": {"valence": -4.525, "conduction": -3.407}, "HSE06": {"valence": -4.752, "conduction": -3.243}, "HSE06_with_spin_orbit_shift": {"valence": -4.738, "conduction": -3.248}}, "edges_in_this_cell's_zone": ["0.06 Å⁻¹ from Γ", "K"], "gap_eV": 1.49, "least_direct_gap_eV": 1.747, "vacuum_rise_from_far_to_facing_side_eV": -1.564, "before_relaxing": {"symbols": ["S", "Mo", "Te"], "cell": [[3.1571, 0.0, 0.0], [-1.57855, 2.734129, 0.0], [0.0, 0.0, 17.622371]], "positions": [[-0.0, 1.822753, 7.0], [0.0, 0.0, 8.576602], [-0.0, 1.822753, 10.622371]]}, "relaxed": {"symbols": ["S", "Mo", "Te"], "cell": [[3.353592, 0.0, 0.0], [-1.676796, 2.904296, 0.0], [0.0, 0.0, 17.358721]], "positions": [[-0.0, 1.936197, 7.0], [-0.0, 0.0, 8.468787], [-0.0, 1.936197, 10.358721]]}}, "alignment": "type II, with electrons in PtSe₂ and holes in MoSTe, 0.83 eV apart", "barriers_from_first_into_second_eV": {"electron": 0.655, "hole": -0.906}, "stack": {"principal_strains": [[0.0155, 0.0155], [-0.0148, -0.0148]], "spacing_A": 3.675, "rigid_binding_meV_per_A2": 16.68, "rise_of_second_sheet_by_the_dipole_eV": -0.251, "before_relaxing": {"symbols": ["Se", "Pt", "Se", "Se", "Pt", "Se", "Se", "Pt", "Se", "Se", "Pt", "Se", "Se", "Pt", "Se", "Se", "Pt", "Se", "Se", "Pt", "Se", "S", "Mo", "Te", "S", "Mo", "Te", "S", "Mo", "Te", "S", "Mo", "Te", "S", "Mo", "Te", "S", "Mo", "Te", "S", "Mo", "Te", "S", "Mo", "Te", "S", "Mo", "Te"], "cell": [[9.911615, 0.0, 0.0], [-4.955808, 8.58371, 0.0], [0.0, 0.0, 23.440241]], "positions": [[4.247835, 0.817496, 7.0], [6.371753, 1.226244, 8.32626], [4.955808, 2.861236, 9.65252], [3.539862, 4.496229, 7.0], [5.66378, 4.904977, 8.32626], [4.247835, 6.539969, 9.65252], [0.707972, 2.04374, 7.0], [2.83189, 2.452489, 8.32626], [1.415945, 4.08748, 9.65252], [2.831889, 8.174962, 7.0], [0.0, 0.0, 8.32626], [8.49567, 1.634992, 9.65252], [-1e-06, 5.722473, 7.0], [2.123917, 6.131221, 8.32626], [0.707972, 7.766213, 9.65252], [7.079725, 3.269984, 7.0], [-0.707973, 3.678733, 8.32626], [-2.123918, 5.313725, 9.65252], [-3.539863, 6.948717, 7.0], [-1.415946, 7.357466, 8.32626], [2.123918, 0.408747, 9.65252], [-1.341937, 4.938728, 16.440241], [-2.993872, 5.892473, 14.971454], [-1.341937, 4.938728, 13.08152], [1.961935, 4.938728, 16.440241], [0.31, 5.892473, 14.971454], [1.961935, 4.938728, 13.08152], [5.265807, 4.938728, 16.440241], [3.613871, 5.892473, 14.971454], [5.265807, 4.938728, 13.08152], [0.31, 2.077491, 16.440241], [-1.341936, 3.031237, 14.971454], [0.31, 2.077491, 13.08152], [3.613871, 2.077491, 16.440241], [1.961936, 3.031237, 14.971454], [3.613871, 2.077491, 13.08152], [6.917743, 2.077491, 16.440241], [5.265807, 3.031237, 14.971454], [6.917743, 2.077491, 13.08152], [-2.993873, 7.799965, 16.440241], [0.31, 0.17, 14.971454], [-2.993873, 7.799965, 13.08152], [0.309999, 7.799965, 16.440241], [3.613872, 0.17, 14.971454], [0.309999, 7.799965, 13.08152], [3.613871, 7.799965, 16.440241], [6.917743, 0.17, 14.971454], [3.613871, 7.799965, 13.08152]]}, "relaxed": {"symbols": ["Se", "Pt", "Se", "Se", "Pt", "Se", "Se", "Pt", "Se", "Se", "Pt", "Se", "Se", "Pt", "Se", "Se", "Pt", "Se", "Se", "Pt", "Se", "S", "Mo", "Te", "S", "Mo", "Te", "S", "Mo", "Te", "S", "Mo", "Te", "S", "Mo", "Te", "S", "Mo", "Te", "S", "Mo", "Te", "S", "Mo", "Te", "S", "Mo", "Te"], "cell": [[9.911615, 0.0, 0.0], [-4.955808, 8.58371, 0.0], [0.0, 0.0, 23.672693]], "positions": [[4.248211, 0.818017, 7.001381], [6.372951, 1.227488, 8.300074], [4.957709, 2.8635, 9.600174], [3.540032, 4.495919, 7.0], [5.663026, 4.905282, 8.298448], [4.249294, 6.536123, 9.599276], [0.707961, 2.043833, 7.002831], [2.832279, 2.452112, 8.300269], [1.414365, 4.084104, 9.596374], [2.832343, 8.175087, 7.002192], [-0.000175, 0.000375, 8.301691], [8.495227, 1.634528, 9.599823], [-0.00011, 5.722551, 7.001188], [2.125127, 6.130946, 8.299459], [0.71207, 7.766185, 9.590668], [7.079727, 3.270204, 7.000715], [-0.707843, 3.678002, 8.301242], [-2.13012, 5.316041, 9.595102], [-3.540016, 6.949267, 7.001495], [-1.417012, 7.358067, 8.299918], [2.125362, 0.41332, 9.597892], [-1.341989, 4.937401, 16.671919], [-2.993512, 5.890689, 15.185807], [-1.337209, 4.936563, 13.276426], [1.963266, 4.938488, 16.671589], [0.310969, 5.892107, 15.190178], [1.964532, 4.94387, 13.274353], [5.265945, 4.938011, 16.670262], [3.615727, 5.89396, 15.185045], [5.266771, 4.937809, 13.265627], [0.310372, 2.07707, 16.671041], [-1.341429, 3.029369, 15.185237], [0.31155, 2.078033, 13.268227], [3.61365, 2.07791, 16.670774], [1.961916, 3.031716, 15.184637], [3.611243, 2.076462, 13.268271], [6.917295, 2.077705, 16.670813], [5.264985, 3.031086, 15.18321], [6.914669, 2.07759, 13.268234], [-2.994799, 7.799099, 16.671572], [0.310066, 0.170219, 15.184493], [-2.994229, 7.794518, 13.272643], [0.309672, 7.800444, 16.672693], [3.611494, 0.170419, 15.187868], [0.305707, 7.79991, 13.282065], [3.614294, 7.800181, 16.671265], [6.917661, 0.171138, 15.186994], [3.611301, 7.802607, 13.27046]]}}, "run_times": ["r²SCAN+rVV10 relaxation of a free sheet in VASP, on 9×9 k-points (3 atoms): 258 s on 16 vCPUs (Intel Xeon).", "r²SCAN and HSE06 bands of a free sheet in VASP, on 12×12 k-points (3 atoms): 101 s on 16 vCPUs (AMD EPYC).", "r²SCAN bands of a free sheet with spin–orbit coupling in VASP, on 24×24 k-points (3 atoms): 111 s on 16 vCPUs (AMD EPYC).", "r²SCAN+rVV10 relaxation of a free sheet in VASP, on 10×10 k-points (3 atoms): 472 s on 16 vCPUs (Intel Xeon).", "r²SCAN and HSE06 bands of a free sheet in VASP, on 18×18 k-points (3 atoms): 262 s on 16 vCPUs (Intel Xeon).", "r²SCAN bands of a free sheet with spin–orbit coupling in VASP, on 36×36 k-points (3 atoms): 470 s on 16 vCPUs (Intel Xeon).", "r²SCAN+rVV10 search for the stack's spacing in VASP, on 3×3 k-points (48 atoms): 1,391 s on 16 vCPUs (AMD EPYC).", "r²SCAN+rVV10 relaxation of the stack in VASP, on 3×3 k-points (48 atoms): 2,706 s on 16 vCPUs (AMD EPYC).", "r²SCAN+rVV10 energy and dipole of the stack in VASP, on 3×3 k-points (48 atoms): 749 s on 16 vCPUs (AMD EPYC).", "r²SCAN+rVV10 energy and dipole of the stack's lower sheet in VASP, on 3×3 k-points (21 atoms): 526 s on 16 vCPUs (AMD EPYC).", "r²SCAN+rVV10 energy and dipole of the stack's upper sheet in VASP, on 3×3 k-points (27 atoms): 713 s on 16 vCPUs (Intel Xeon)."]}